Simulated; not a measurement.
{"formula": "ZrCuAl2", "space_group": "P4/mmm", "property": "plasma frequency and Fermi velocity", "method": {"name": "r²SCAN", "program": "The DFT code and BoltzTraP2 26.3.1", "known_error": "In our tests on 28 metals, its plasma frequencies missed the measured ones by 13% in the median and were mostly too high, most of all in the magnets Fe and FeSn, at 1.7 and 2.6 times the measured."}, "notes": ["BoltzTraP2 interpolated the bands from 294 irreducible k-points. The sums over the Fermi surface are at 300 K, without spin–orbit coupling. The plasma frequency is Drude's, unscreened. All electrons are taken to have one mean free path λ, which isn't calculated. Correlations that make electrons heavier are left out."], "values": {"plasma_frequency_eV": 4.9, "rms_fermi_velocity_1e5_m_per_s": 6.44, "resistivity_times_mean_free_path_1e-16_ohm_m2": 14.1, "lowest_plasma_frequency_eV": 4.63, "highest_plasma_frequency_eV": 5.4, "resistivity_times_mean_free_path_along_best_axis_1e-16_ohm_m2": 10.9, "resistivity_times_mean_free_path_along_worst_axis_1e-16_ohm_m2": 16.6}, "structure": {"cell": {"a": 4.044, "c": 3.966}, "sites": [["Zr", "1a", 0, 0, 0], ["Cu", "1c", 0.5, 0.5, 0], ["Al", "2e", 0, 0.5, 0.5]], "relaxed_in": "r²SCAN", "starting_structure": "a calculated one from the Alexandria database"}, "ground_state": {"method": "r²SCAN", "program": "dft", "energy_above_hull_meV_per_atom": 77, "magnetic_order": "none"}, "notes_on_the_results": {"notes": ["The plasma frequency is 4.63 eV in the ab plane and 5.40 along c, with a root mean square of 4.90. On their own k-mesh, these sums have 0.36 states per eV and atom at the Fermi level.", "The resistivity times λ is 16.6 × 10⁻¹⁶ Ω m² in the ab plane and 10.9 along c, with a harmonic mean of 14.1.", "The remaining notes are on the crystal's structure and ground state.", "The crystal lies 77 meV per atom above another structure of this formula, one from Alexandria in space group R-3m."]}, "run_times": {"this_property": ["r²SCAN single point with band energies, 3 runs (4 atoms, 686 k-points): from 8 s (bands at 294 k-points) to 10 s (bands at 320 k-points) on 4 vCPUs (Intel Xeon), summing to 27 s.", "BoltzTraP2, band interpolation and Boltzmann transport, 2 runs (4 atoms, 3 bands): 12 s (115 irreducible k-points) and 12 s (294 irreducible k-points) on 4 vCPUs (AMD EPYC).", "Together these used 3.4 vCPU-minutes."]}}